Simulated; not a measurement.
{"formula": "Tl3Y2NpS6", "space_group": "C2/m", "property": "orbital make-up of the electronic states", "method": {"name": "r²SCAN+rVV10, with Löwdin's projections of the states", "program": "our DFT code", "known_error": "In our tests on 61 crystals, our DFT code and VASP agreed within 0.05 eV on a centre and 1 point on a share nine times in ten, but another choice of orbitals often changes a share by 10 to 60% of itself, and typically moves a centre by 0.1 eV, or by 0.3 for an early metal's d and 0.7 for a metal's p."}, "notes": ["Our DFT code projects the states on free atoms' orbitals, made orthogonal by Löwdin's method, and our own script averages over energy, so counts and shares are approximate.", "A shell's centre is the mean energy of the middle 80% of its filled states, over all its element's atoms, and its marks are the means around their 10% and 90% points. Its count includes its share of the bonds, so a formally empty shell has one too.", "Energies are from the valence-band top, and states are counted down to −12 eV, or −17 for Tl 6s, Tl 6p, Y 4d, Np 6d and S 3p. A shell may have gaps between its marks, so its centre is a mean and needn't be a level. Weight in a distant band can pull a mark far out, and the centre too.", "In reality the 5f states of Np are much changed by spin–orbit coupling and by correlation, which are left out, so their figures are only a rough guide.", "The shares of the highest filled and the lowest empty state are means over any states that are degenerate with them. Those within 0.3 eV can differ, since a flatter band nearby can outweigh that state.", "The rest of the states lies in shells that aren't named, such as most elements' outer s, or in no orbital, as between the atoms. Most metals' empty p shells aren't projected on, so their neighbours' counts and shares take in part of that weight.", "The d shells of Y and Np are wide enough to take in part of the neighbours' states, so their weight in the filled states can be too high.", "These states are calculated without spin–orbit coupling, which would split Tl 6p.", "The remaining notes are on the crystal's structure and ground state.", "A partly filled 5f shell has several states in r²SCAN, and a calculation can end in one that is up to 0.1 eV per atom above the lowest, with another gap and another ranking of the magnetic orders.", "The ground state's moments on neptunium are the spins alone, without the orbital moments that spin–orbit coupling brings. The real moments on neptunium, and their order, may be quite different, or they may vanish.", "r²SCAN puts the filled 5f levels of neptunium too high and the empty ones too low, so the real gap may be much wider than r²SCAN's.", "With spin–orbit coupling a gap in r²SCAN+rVV10 is usually too narrow, so it needn't be nearer the real one than the gap without.", "r²SCAN+rVV10 can choose the wrong magnetic order, or give one to a crystal that really has none."], "structure": {"cell": {"a": 6.995, "b": 12.112, "c": 7.785, "beta": 107.41}, "sites": [["Tl", "2a", 0, 0, 0], ["Tl", "4g", 0, 0.3343, 0], ["Y", "4h", 0, 0.1667, 0.5], ["Np", "2d", 0, 0.5, 0.5], ["S", "4i", 0.2272, 0, 0.7001], ["S", "8j", 0.2368, 0.3302, 0.7013]], "relaxed_in": "r²SCAN+rVV10", "starting_structure": "a calculated one from the Alexandria database"}, "values": {"filled_shells": {"Tl 6s": {"electrons_per_atom": 1.9, "centre_eV": -4.94, "lower_mark_eV": -6.5, "upper_mark_eV": -1.7}, "Tl 6p": {"electrons_per_atom": 0.9, "centre_eV": null, "lower_mark_eV": null, "upper_mark_eV": -2.5}, "Y 4d": {"electrons_per_atom": 1.7, "centre_eV": null, "lower_mark_eV": null, "upper_mark_eV": -1.8}, "Np 6d": {"electrons_per_atom": 1.9, "centre_eV": null, "lower_mark_eV": null, "upper_mark_eV": -2.2}, "Np 5f": {"electrons_per_atom": 4.2, "centre_eV": -0.3, "lower_mark_eV": -2.0, "upper_mark_eV": -0.1}, "S 3p": {"electrons_per_atom": 4.7, "centre_eV": -2.96, "lower_mark_eV": -4.6, "upper_mark_eV": -1.8}}, "shares_within_0.3_eV_of_the_valence_band_top_percent": {"Np 5f": 87, "S 3p": 7, "Y 4d": 3, "Tl 6p": 1, "the rest": 1}, "shares_within_0.3_eV_of_the_conduction_band_bottom_percent": {"Np 5f": 26, "Tl 6p": 24, "Y 4d": 21, "Np 6d": 10, "S 3p": 9, "Tl 6s": 1, "the rest": 9}, "shares_of_the_highest_filled_state_percent": {"Np 5f": 79, "S 3p": 16, "Y 4d": 3, "Tl 6p": 1, "the rest": 1}, "shares_of_the_lowest_empty_state_percent": {"Tl 6p": 61, "S 3p": 16, "Np 5f": 9, "Y 4d": 1, "the rest": 13}}, "ground_state": {"method": "r²SCAN+rVV10", "program": "our DFT code", "energy_above_hull_meV_per_atom": 4, "magnetic_order": "antiferromagnetic"}, "notes_on_the_results": {"notes": ["Part of Tl 6p lies far down, among the s bands, which pull its lower mark down to −12.8 eV, and can pull its centre too, which comes out at −5.19 eV, so neither is given as a value.", "Part of Y 4d lies far down, among the s bands, which pull its lower mark down to −12.2 eV, and can pull its centre too, which comes out at −4.12 eV, so neither is given as a value.", "Part of Np 6d lies far down, among the s bands, which pull its lower mark down to −12.9 eV, and can pull its centre too, which comes out at −4.87 eV, so neither is given as a value."]}, "run_times": {"this_property": ["Our DFT code, r²SCAN+rVV10 single point with density of states (24 atoms, 48 k-points, 320-point k-mesh for the density of states, spin-polarised): 4.2 min on 16 vCPUs (Intel Xeon)."]}}